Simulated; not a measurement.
{"formula": "In4As3Te", "space_group": "I-42m", "property": "surface energy and work function", "of": {"face": "(0 0 1)", "terminations": ["half a plane of In, with 2 As at 1.46 Å beneath it as cut", "half a plane of In, with AsTe at 1.68 Å beneath it as cut"]}, "method": {"name": "r²SCAN+rVV10 on a slab", "program": "dft", "known_error": "In our r²SCAN tests, work functions were 0.2 eV too low on average and up to 0.7 (37 faces of 16 crystals), and five elements' mean surface energies within 21% of measurement; compounds' are untested."}, "notes": ["The surface stress is rough: in our test on one face of a metal, it went from 0.8 to 1.9 N/m with the mesh and the thickness.", "The cut leaves half of one plane on each side, and a face that ends in a whole plane can have very different values.", "The cut breaks 7.6 In–As (2.66 Å) and 2.5 In–Te (2.92 Å) bonds per nm², for the two new faces together.", "The slab's two sides differ, so its energy and stress are their means, and any pair of numbers is in the order of the terminations.", "The slab is bare and stoichiometric. A learned potential (PET-OMat) chose its cut and starting positions, from which r²SCAN+rVV10 relaxed it, with its middle held. A reconstruction may have been missed, and no other thickness was tried.", "The values leave out spin–orbit coupling."], "caution": "Some of these results are doubtful; see the notes after them.", "structure": {"cell": {"a": 6.282, "c": 12.569}, "sites": [["In", "8i", 0.2311, 0.2311, 0.134], ["As", "2a", 0, 0, 0], ["As", "4d", 0, 0.5, 0.25], ["Te", "2b", 0, 0, 0.5]], "relaxed_in": "r²SCAN+rVV10", "starting_structure": "a calculated one from the Alexandria database", "slab": {"atoms": 32, "thickness_A": 12.6, "surface_cell": {"a": 6.28, "b": 12.56, "gamma": 90.0}}}, "values": {"mean_surface_energy_J_per_m2": 0.61, "work_function_eV": [3.76, 4.54], "mean_tensile_surface_stress_averaged_over_directions_N_per_m": 1.3, "outer_atoms_move_out_from_slab_middle_A": [{"In": -1.22}, {"In": -0.68}]}, "ground_state": {"method": "r²SCAN+rVV10", "program": "dft", "energy_above_hull_meV_per_atom": 109, "magnetic_order": "none"}, "notes_on_the_results": {"notes": ["Relaxing moves In atoms by up to 1.3 Å, so the values are of a face that has rearranged, and may no longer end as it was cut.", "Another cut of this face gives 0.58 J/m², as the mean of its two sides.", "Another cut of this face gives 0.61 J/m²."]}, "run_times": {"this_property": ["The learned potential PET-OMat, first guess at the structure, which DFT may not use (8 atoms): 9 s on 4 vCPUs (AMD EPYC).", "The learned potential PET-OMat, screening and relaxations of candidate slabs, 4 runs (at most 112 atoms): from 52 s (1 face) to 5.6 min (12 faces) on 16 vCPUs, summing to 9.0 min.", "r²SCAN+rVV10 relaxation in a fixed cell, 7 runs (cell with vacuum): from 29 s (16 atoms, 36 k-points, 7 steps) to 4.3 min (48 atoms, 20 k-points, 7 steps) on 16 vCPUs (AMD EPYC), summing to 19 min.", "r²SCAN+rVV10 single point, 13 runs: from 30 s (8 atoms, 891 k-points) to 2.7 min (48 atoms, 40 k-points, cell with vacuum) on 16 vCPUs (AMD EPYC), summing to 17 min.", "r²SCAN+rVV10 single point with band energies, 2 runs (cell with vacuum): 44 s (16 atoms, 81 k-points, bands at 13 k-points) and 95 s (32 atoms, 45 k-points, bands at 14 k-points) on 16 vCPUs (AMD EPYC).", "Together these used 13 vCPU-hours.", "These runs were for 7 cuts of its faces together."]}}